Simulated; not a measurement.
{"formula": "BaGaAlO4", "space_group": "C2", "property": "lattice thermal conductivity", "of": {"temperature_K": 300}, "method": {"name": "the phonons' Boltzmann equation with three-phonon, four-phonon and isotope scattering, and wave-like tunnelling between branches, on forces from r²SCAN", "program": "The DFT code, phono3py 4.13 and FourPhonon 1.3, with our own scripts for the force constants", "known_error": "In our tests near 300 K, some in PBEsol, crystals that were too anharmonic for this method or had imaginary modes came out at 0.3 to 4 times the measured value."}, "notes": ["Ga and Al are ordered here on sites with like surroundings, over which a real sample may mix them at random. The conductivity is the ordered model's. Scattering by disorder is left out, so the disordered alloy's may be several times lower, above all where it mixes unlike masses.", "An element's sites are numbered in the order in which the structure lists them.", "Wavevectors q are in the reciprocal axes of the conventional cell.", "The remaining notes are on the crystal's structure and ground state.", "The gap in r²SCAN is typically 20 to 30% too narrow, by our tests."], "caution": "Some of these results are doubtful; see the notes after them.", "values": {"conductivity_W_per_m_K": null}, "structure": {"cell": {"a": 9.174, "b": 5.258, "c": 8.92, "beta": 91.87}, "sites": [["Ba", "4c", 0.008, 0, 0.2401], ["Ga", "4c", 0.1655, 0.4706, 0.5552], ["Al", "4c", 0.1669, 0.5218, 0.9451], ["O", "2a", 0, 0.6474, 0], ["O", "2b", 0, 0.2889, 0.5], ["O", "4c", 0.1657, 0.5812, 0.7508], ["O", "4c", 0.1794, 0.7488, 0.4356], ["O", "4c", 0.1829, 0.1938, 0.9804]], "relaxed_in": "r²SCAN", "starting_structure": "a calculated one from the Materials Project"}, "ground_state": {"method": "r²SCAN", "program": "dft", "energy_above_hull_meV_per_atom": 14, "magnetic_order": "none"}, "notes_on_the_results": {"notes": ["The conductivity isn't settled, since the calculation gives its phonons a mean width of 9.5% of their frequencies, which is too wide for the method, whose limit is 8%. That width may be the method's error, since the crystal has stiff bonds, with phonons up to 902 cm⁻¹, and where such bonds swing, as in a molecular ion, this method can overstate four-phonon scattering. Without four-phonon scattering, whose calculated rates are unsure once they are so high, the mean width would be 5.7%. The fitted force constants give no imaginary phonon.", "The solution itself came to 1.16 W/(m K), as a mean over directions. That and the figures below may be far off, and count as no values. In our tests, crystals that were too anharmonic mostly came out at 0.4 to 0.9 times their measured conductivities, but CuI at 4 times. The force constants were fitted to the forces in 142 randomly displaced supercells, with Born charges found by perturbation theory with r²SCAN.", "By direction, the solution came to 1.18 W/(m K) along a, 1.21 along b and 1.09 along c, and its principal values are 1.05, 1.21 and 1.22. The lowest lies 26° from c.", "The heat capacity is 2.01 MJ/(m³ K). In displacements as large as classical thermal motion's, the cubic forces are 16% of the harmonic ones. The strongest bonds set that figure, which says little of a loosely held atom. Over all the modes, most of which carry little heat, the phonons' widths are on average 9.5% of their frequencies, and would be 5.7% without four-phonon scattering. Four-phonon collisions make 27% of the scattering of those that carry the heat.", "Half of the heat is carried by phonons below 86 cm⁻¹, and nine tenths below 480, in a spectrum that reaches 902. Half is carried by free paths of over 1.2 nm, in modes that hold 3.5% of the heat capacity. Half is carried by phonons that are faster than 2.3 km/s, and half by those that live longer than 0.60 ps. These medians follow whichever modes still carry the heat, so more scattering can raise them.", "By frequency, in steps of 100 cm⁻¹ from zero, the shares of the heat are 52, 17, 13, 6, 4, 4 and 4%, with 1% above 700. By branch, counted from the lowest at each wavevector, the first 6 carry 17, 21, 9, 2, 2 and 1%, and the other 36 together 49%.", "These are the 8 modes with the largest shares of the heat on this mesh of 550 wavevectors, each with its number of equivalent wavevectors, its frequency, speed and lifetime, and their joint share: branch 1 at q = (1/5, 0, 0), ×2, 20 cm⁻¹, 2.8 km/s, 22 ps, 3.8%; branch 2 at q = (1/5, 1/11, 0), ×4, 30 cm⁻¹, 3.1 km/s, 9.9 ps, 3.4%; branch 2 at q = (1/5, 0, 0), ×2, 22 cm⁻¹, 3.0 km/s, 17 ps, 3.2%; branch 3 at q = (1/5, 0, 0), ×2, 37 cm⁻¹, 4.9 km/s, 5.7 ps, 3.0%; branch 3 at q = (0, 1/11, 0), ×2, 30 cm⁻¹, 4.9 km/s, 7.0 ps, 2.6%; branch 2 at q = (0, 1/11, 1/5), ×4, 28 cm⁻¹, 3.0 km/s, 6.1 ps, 2.0%; branch 2 at q = (0, 1/11, 0), ×2, 19 cm⁻¹, 3.2 km/s, 11 ps, 1.8%; branch 1 at q = (0, 1/11, 0), ×2, 15 cm⁻¹, 2.4 km/s, 18 ps, 1.7%. The modes nearest Γ also stand for the longer waves that the mesh misses, so their shares, and those of the lowest frequencies, depend on the mesh. The four-phonon rates are sampled at random, so the lifetime and share of a mode that is scattered mostly that way can be far off.", "It would be 28% higher without four-phonon scattering, the same with one isotope of each element, and the same by relaxation times, which treat every collision as resisting the flow. Tunnelling between modes gives 46% of it, or 0.53 W/(m K), which is left out of the shares of the heat above. Our own correction for the longest sound waves, which phono3py's mesh samples poorly, gives 7% of the conductivity. In grains of 100 nm, whose walls scatter every phonon, it is 1.10 W/(m K), or 95% as much. That includes 0.53 W/(m K) of tunnelling, which was calculated again with the walls' scattering added to the modes' widths. Of the heat in those grains, tunnelling aside, half is carried below 121 cm⁻¹ and nine tenths below 500, and the lowest three branches carry 41%. With tunnelling, the conductivity within such a grain is 1.08 W/(m K) along a, 1.16 along b and 1.05 along c. Tunnelling isn't calculated again for the mean values without four-phonon scattering and with one isotope of each element, but is held at 0.53 W/(m K).", "By the fitted force constants, the lowest optical mode at Γ is 66 cm⁻¹, with 49% of its kinetic energy on Ba, 36% on O (30% on O4) and 12% on Ga; and the lowest mode of the waves that double the cell, at q = (1/2, 1/2, 0), is 19 cm⁻¹, with 46% of its kinetic energy on Ba and 41% on O (21% on O3). Under 40 cm⁻¹ the fit can be off by tens of cm⁻¹, and can hide a weak instability. A mode can be low because its atoms are heavy, so these shares needn't show which atom is held most loosely.", "At 300 K its phonons are strongly damped. Heat then also shifts their frequencies, which is left out, and can change the value by a third or more. The widths and the four-phonon share may be too high, and the conductivity too low, since the crystal has stiff bonds, with phonons up to 902 cm⁻¹, and where such bonds swing, as in a molecular ion, this method can overstate four-phonon scattering.", "In its harmonic spectrum, by frozen waves, a mode at Γ or on the zone's boundary is too soft, beside the calculation's noise, to be sure of its frequency or that it's real.", "The remaining notes are on the crystal's structure and ground state.", "The crystal's relaxation moved far from the starting structure."]}, "run_times": {"this_property": ["Drawing of randomly displaced supercells: 2 s on 4 vCPUs (AMD EPYC).", "r²SCAN single point, 144 runs: from 9 s (42 atoms, 6 k-points) to 2.0 min (70 atoms, 4 k-points) on 4 vCPUs, summing to 63 min.", "r²SCAN single point, 2 runs (70 atoms, 6 k-points): 7 to 9 s each on 16 vCPUs (Intel Xeon 6975P-C).", "r²SCAN DFPT permittivity and Born charges with their ground state (14 atoms, 50 k-points, further k-points of its own for the field's response): 49 s on 4 vCPUs (Intel Xeon Platinum 8488C).", "phono3py and FourPhonon, phonon Boltzmann transport with three-phonon scattering and randomly sampled four-phonon processes, after a fit of force constants to given forces (14 atoms, 550 three-phonon q-points): 7.6 min on 16 vCPUs (AMD EPYC).", "Together these used 6.4 vCPU-hours."]}}